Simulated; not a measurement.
{"formula": "Ga4Sb3As", "space_group": "P-43m", "property": "point defect", "of": {"defect": "Sb on As's site"}, "method": {"name": "DD-RSH-CAM supercell at one k-point, with the atoms held where r²SCAN+rVV10 left them after a search in PBEsol, and corrected for its size", "program": "VASP 6.6.1, with our DFT code for the band gap and the permittivities, and pydefect 0.10.1 for the correction", "known_error": "This sort of defect wasn't checked systematically, but donors' levels deeper than 0.1 eV were 0.4 eV from measured ones on average, and anion vacancies' 0.2 eV."}, "notes": ["Those differ slightly, which adds to the error of any difference between the runs, and can by itself fail a check.", "An electron that might trap itself beside it wasn't sought. Only the nearest neighbours are listed, so longer bonds may be left out.", "The remaining notes are on the crystal's structure and ground state.", "With spin–orbit coupling a gap in r²SCAN+rVV10 is usually too narrow, so it needn't be nearer the real one than the gap without."], "caution": "Some of these results are doubtful; see the notes after them.", "values": {"host_band_gap_eV": 0.47, "stable_charges": [0], "transition_levels": []}, "structure": {"cell": {"a": 5.993}, "sites": [["Ga", "4e", 0.241, 0.241, 0.241], ["Sb", "3c", 0, 0.5, 0.5], ["As", "1a", 0, 0, 0]], "relaxed_in": "r²SCAN+rVV10", "starting_structure": "an ordered model of a disordered alloy, made by putting other elements into a structure from the Materials Project or the Crystallography Open Database and relaxing it with the learned potential PET-OMat"}, "ground_state": {"method": "r²SCAN+rVV10", "program": "our DFT code", "energy_above_hull_meV_per_atom": 24, "magnetic_order": "none"}, "notes_on_the_results": {"notes": ["Charges from +2 to −2 were calculated, in a supercell of 48 atoms whose images lie 10.4 Å apart. There, at one mean-value k-point, away from Γ, VASP relaxed twelve defect structures with PBEsol, and then, with r²SCAN+rVV10, the best at each charge that the defect held. A relaxation stops, often at its first step in the second functional, once it is predicted to gain under 4 meV more in the first or 8 meV in the second, and that gain is counted. One that runs out of steps may have up to 50 meV left. The size correction (after Kumagai and Oba) uses a static permittivity of 14.5, from our DFT code's perturbation theory with r²SCAN. That functional gives this crystal a direct gap of only 0.37 eV, so the permittivity is a rough one, from a coarse k-mesh that avoids the points of high symmetry.", "VASP then ran DD-RSH-CAM on one of the defect's structures and on the perfect cell, with the atoms held. Those are the states that were stable in r²SCAN or might become so, and the hybrid hasn't tested any other charge. The valence-band top is the perfect cell's highest level, moved by r²SCAN's step from its k-point to the true top, and the gap of 0.5 eV is DD-RSH-CAM's by our DFT code. Spin–orbit coupling is left out, and may narrow that gap by up to a few tenths of an eV. DD-RSH-CAM's share of exact exchange falls from 100% at short range to 7% at long range, which is the inverse of the crystal's electronic permittivity, and is half way between at 0.4 Å.", "The defect is neutral at every Fermi level, with no level found in the gap. No positive state was found to be stable in the gap. No negative state was found to be stable in the gap.", "Counting from the valence-band top, the study from r²SCAN+rVV10's energies, in HSE06's gap of 0.5 eV, has no level in the gap.", "At a charge of 0, it has 4 Ga at 2.65 Å, where As had 4 Ga at 2.50 Å.", "The remaining notes are on the crystal's structure and ground state.", "In r²SCAN+rVV10, a gap as narrow as this crystal's is often half the real one, or less."]}, "run_times": {"this_property": ["Our DFT code, r²SCAN DFPT permittivity and Born charges with their ground state (8 atoms, 256 k-points, 256-point k-mesh for the density and further k-points of its own for the field's response): 31 s on 16 vCPUs (AMD EPYC).", "Our DFT code, RPA@r²SCAN dielectric matrix at one q-point with its ground state (8 atoms, 4 k-points, 898 empty bands, 150 eV screening cutoff): 12 s on 16 vCPUs (AMD EPYC).", "Our DFT code, DD-RSH-CAM single point (8 atoms, 5×5×5 k-mesh): 49 s on 16 vCPUs (AMD EPYC).", "Our DFT code, DD-RSH-CAM's screened stand-in single point with band energies, 2 runs (8 atoms, 5×5×5 k-mesh): 56 s (bands at 2 k-points) and 84 s (bands at 3 k-points) on 16 vCPUs (AMD EPYC).", "Our DFT code, r²SCAN single point, 2 runs (8 atoms): 6 s (54 k-points) and 9 s (256 k-points) on 4 vCPUs (AMD EPYC).", "Our DFT code, r²SCAN single point with band energies, 4 runs (8 atoms): from 7 s (108 k-points, bands at 3 k-points) to 15 s (108 k-points, bands at 51 k-points) on 4 vCPUs (AMD EPYC), summing to 39 s.", "Our DFT code, HSE06 single point with band energies, 2 runs (8 atoms, 5×5×5 k-mesh): 58 s (bands at 3 k-points) and 59 s (bands at 1 k-point) on 16 vCPUs (AMD EPYC).", "Our DFT code, r²SCAN DFPT permittivity and Born charges with their ground state (8 atoms, 54 k-points): 1.9 min on 4 vCPUs (AMD EPYC).", "Our DFT code, r²SCAN DFPT Γ-point phonons with their ground state (8 atoms, 54 k-points): 10 min on 4 vCPUs (AMD EPYC).", "pydefect, finite-size charge corrections, 11 runs: 2 to 3 s each on 4 vCPUs (Intel Xeon), summing to 23 s.", "Its runs, timed or not, include those on the perfect crystal, and the semilocal search for the defect's structures."]}}